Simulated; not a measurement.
{"formula": "Y2CoC4", "space_group": "Ibam", "property": "magnetic ordering temperature, exchange couplings and magnons", "method": {"name": "r²SCAN linear response, with a classical Monte Carlo", "program": "The DFT code and UppASD 6.0.2"}, "notes": ["The spins are turned slightly, with all the electrons free to relax, and the energy is mapped on E = −Σ J e·e over pairs of unit vectors, so a positive J favours parallel spins.", "The model leaves out anisotropy, which can hold a collinear order against a small gain.", "The Curie–Weiss temperature is much rougher than an ordering temperature, and can have the wrong sign where couplings compete.", "A coupling's neighbours are the number of such pairs that an atom of its first site has, on average.", "The remaining notes are on the crystal's structure and ground state.", "r²SCAN puts the magnetic metals Cr, Fe and Co too low in energy beside many of their compounds, so one that has been made can seem unstable, most of all where that element is among its competing phases.", "r²SCAN can give a metal moments that are too large, or that the real one lacks, and can choose the wrong order."], "caution": "Some of these results are doubtful; see the notes after them.", "values": {"curie_temperature_K": null, "mean_field_temperature_K": null, "curie_weiss_temperature_K": 180, "model_keeps_the_order": false, "magnon_bandwidth_meV": null, "mean_spins_with_what_they_induce_μB": {"Co": 0.81}, "chief_couplings": [{"pair": "Co–Co", "distance_Å": 2.52, "neighbours": 2, "J_meV": -3.6}, {"pair": "Co–Co", "distance_Å": 5.03, "neighbours": 2, "J_meV": 13.5}, {"pair": "Co–Co", "distance_Å": 6.09, "neighbours": 4, "J_meV": 2.2}, {"pair": "Co–Co", "distance_Å": 6.59, "neighbours": 8, "J_meV": 0.9}, {"pair": "Co–Co", "distance_Å": 7.43, "neighbours": 2, "J_meV": 9.3}, {"pair": "Co–Co", "distance_Å": 7.55, "neighbours": 2, "J_meV": -3.8}, {"pair": "Co–Co", "distance_Å": 7.85, "neighbours": 4, "J_meV": -1.7}]}, "structure": {"cell": {"a": 7.432, "b": 9.656, "c": 5.033}, "sites": [["Y", "8j", 0.1606, 0.3556, 0], ["Co", "4a", 0, 0, 0.25], ["C", "8j", 0.161, 0.6269, 0], ["C", "8j", 0.1678, 0.0795, 0]], "relaxed_in": "r²SCAN", "starting_structure": "a calculated one, made by putting other elements into a structure from the Materials Project or the Crystallography Open Database and relaxing it with the learned potential PET-OMat"}, "ground_state": {"method": "r²SCAN", "program": "dft", "energy_above_hull_meV_per_atom": 30, "magnetic_order": "ferromagnetic"}, "notes_on_the_results": {"notes": ["In this calculation it is a metal.", "All of one atom's couplings add up to: Co +46.6 meV. The model fades them out between 12 and 24 Å, and each sum is of the faded ones, though the chief couplings are given whole.", "Cooled in UppASD, the model ends in a spiral or canted state, 19 meV per spin below this order. That gain is 44.9% of the cooled state's energy. In that state the Co–Co pairs at 2.52 Å that are parallel in this order have a mean cosine of −1.00, and the Co–Co pairs at 7.55 Å that are parallel in this order have a mean cosine of −1.00.", "In a classical Monte Carlo (UppASD) the cooled state orders at 238 K, against 327 K in mean field. Since that state isn't the collinear order that was calculated, neither of its temperatures is given as a value. Couplings from small turns may not hold so far from the calculated order, so they suggest only that turning some spins would lower it. In one direction its order has next to no stiffness, since its layers or chains are hardly coupled or since couplings cancel, and a lone layer or chain of such spins never quite orders. So the Monte Carlo's figure is only an estimate: the temperature at which the order spreads across the finite sample that was simulated, or across one of its layers. Whether and where the real crystal orders would depend on its anisotropy and on quantum fluctuations, which are left out.", "The response is on a k-mesh of 600 points, with a smearing of 0.1 eV.", "A metal's distant couplings converge slowly. In our test on 142 metals of up to 16 atoms, by the force theorem, a k-mesh 1.5 times as fine, with the couplings faded out by 36 Å, changed the mean-field temperature by a median 1%. It changed those stiffnesses and magnon speeds that we would give as values by a median 3%, and one in ten by over 14%, and it reversed the order's stability against small turns in 9 of the metals."]}, "run_times": {"this_property": ["r²SCAN single point (14 atoms, 96 k-points, spin-polarised, light settings): 13 s on 4 vCPUs (AMD EPYC).", "r²SCAN single point with exchange couplings (14 atoms, 600 k-points, spin-polarised): 9.4 min on 8 vCPUs (Intel Xeon).", "UppASD, classical Heisenberg Monte Carlo temperature scan with the model's ground state (2 spins and 624 couplings per cell, supercells of some thousands of spins): 12 min on 2 vCPUs (AMD EPYC).", "Together these used 1.7 vCPU-hours."]}}